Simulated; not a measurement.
{"formula": "Ag2SiTe3", "space_group": "Cmc2_1", "property": "band gap", "method": {"name": "HSE06, without phonons or spin–orbit coupling, but for the values that name the coupling", "program": "dft", "known_error": "In our tests on 80 compounds of Cu or Ag, HSE06 missed the measured gap by 0.35 eV on average, and was usually too narrow."}, "notes": ["HSE06's band edges were sought on its k-mesh, at points where the ground state's bands lie at or near their edges, and where its own levels pointed to a narrower gap. So a place that symmetry doesn't fix is usually taken from those bands, and is only rough.", "The change that spin–orbit coupling makes to the gap is from HSE06 made self-consistent with it.", "Coordinates of k are in the reciprocal axes of the conventional cell."], "structure": {"cell": {"a": 13.09, "b": 7.636, "c": 7.179}, "sites": [["Ag", "8b", 0.159, 0.1581, 0], ["Si", "4a", 0, 0.3399, 0.472], ["Te", "4a", 0, 0.3473, 0.8393], ["Te", "8b", 0.1593, 0.186, 0.3817]], "relaxed_in": "r²SCAN+rVV10", "starting_structure": "a calculated one from the Alexandria database"}, "values": {"band_gap_eV": 1.3, "gap_type": "indirect", "valence_top_at": "near k = (1, 0.27, 0)", "conduction_bottom_at": "Γ", "least_direct_gap_eV": 1.35, "least_direct_gap_at": "Γ", "band_gap_with_spin_orbit_eV": 1.13, "gap_type_with_spin_orbit": "direct, or nearly so", "least_direct_gap_with_spin_orbit_eV": 1.13}, "ground_state": {"method": "r²SCAN+rVV10", "program": "dft", "energy_above_hull_meV_per_atom": 22, "band_gap_eV": 0.85, "band_gap_with_spin_orbit_eV": 0.76, "magnetic_order": "none"}, "notes_on_the_results": {"notes": ["The remaining notes are on the crystal's structure and ground state.", "Another structure of this formula, one built by analogy with a form of Ag₂SiS₃, in space group P2_1/c, lies 7 meV per atom below the crystal."]}, "run_times": {"this_property": ["HSE06 single point with band energies, 2 runs (12 atoms): 28 s (3×3×3 k-mesh, bands at 1 k-point) and 67 s (48 k-points, bands at 4 k-points) on 16 vCPUs (AMD EPYC).", "HSE06 single point (12 atoms, 48 k-points): 2.3 min on 16 vCPUs (AMD EPYC).", "HSE06+SOC single point with band energies (12 atoms, 3×3×3 k-mesh, bands at 1 k-point): 4.4 min on 16 vCPUs (AMD EPYC).", "Together these used 2.2 vCPU-hours."]}}